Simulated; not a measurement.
{"formula": "Li2CdSnS4", "space_group": "Pmn2_1", "property": "point defect", "of": {"defect": "In on Cd's site"}, "method": {"name": "DD-RSH-CAM supercell at one k-point, with the atoms held where r²SCAN left them after a search in PBEsol, and corrected for its size", "program": "VASP 6.6.1, with our DFT code for the band gap and the permittivities, and pydefect 0.10.1 for the correction", "known_error": "Seventeen donors' levels were 0.19 eV from measured ones on average, but the six deeper than 0.1 eV were 0.4 off and the worst 1.7."}, "notes": ["Charges from +1 to −1 were calculated, in a supercell of 48 atoms whose images lie 9.6 Å apart. There, at one mean-value k-point, away from Γ, VASP relaxed twelve defect structures with PBEsol, and then, with r²SCAN, the best at each charge that the defect held. A relaxation stops, often at its first step in the second functional, once it is predicted to gain under 4 meV more in the first or 8 meV in the second, and that gain is counted. One that runs out of steps may have up to 50 meV left. The size correction (after Kumagai and Oba) uses a static permittivity of 6.5 to 8.2 by axis.", "VASP then ran DD-RSH-CAM on four of the defect's structures and on the perfect cell, with the atoms held. Those are the states that were stable in r²SCAN or might become so, and the hybrid hasn't tested any other charge. The valence-band top is the perfect cell's highest level, moved by r²SCAN's step from its k-point to the true top, and the gap of 3.9 eV is DD-RSH-CAM's by our DFT code. These values leave out spin–orbit coupling, which narrows the ground state's gap by 0.02 eV. DD-RSH-CAM's share of exact exchange falls from 100% at short range to 22% at long range, which is the inverse of the crystal's electronic permittivity, and is half way between at 0.4 Å.", "Only the nearest neighbours are listed, so longer bonds may be left out.", "The remaining notes are on the crystal's structure and ground state.", "The gap in r²SCAN is typically 20 to 30% too narrow, by our tests."], "caution": "Some of these results are doubtful; see the notes after them.", "values": {"host_band_gap_eV": 3.9, "stable_charges": null, "transition_levels": [{"charges": "+1/-1", "above_valence_band_eV": null, "below_conduction_band_eV": null}]}, "structure": {"cell": {"a": 8, "b": 6.988, "c": 6.536}, "sites": [["Li", "4b", 0.2482, 0.1684, 0], ["Cd", "2a", 0, 0.3419, 0.5], ["Sn", "2a", 0, 0.6698, 0.9977], ["S", "2a", 0, 0.3424, 0.1089], ["S", "2a", 0, 0.6847, 0.63], ["S", "4b", 0.2408, 0.8375, 0.1257]], "relaxed_in": "r²SCAN", "starting_structure": "a measured one from the Crystallography Open Database"}, "ground_state": {"method": "r²SCAN", "program": "our DFT code", "energy_above_hull_meV_per_atom": 0, "magnetic_order": "none"}, "notes_on_the_results": {"notes": ["As the Fermi level rises through the gap, the defect's charge seems to go from +1 to −1. (+1/−1) isn't settled: at a charge of 0, the study in r²SCAN, with self-interaction taken out, traps its electron, and the hybrid binds it less than that study does, and by under 0.6 eV if at all, on a structure from that study. Whatever that state's energy, the charges +1 and −1 cross 3.54 eV above the valence-band top and 0.36 eV below the conduction-band bottom, so the donor level is at least that deep. The charge of −1 may not be stable at all, since the state at a charge of 0 may lie lower.", "Counting from the valence-band top, the study from r²SCAN's energies, in HSE06's gap of 3.1 eV, has (+1/0) at 2.52 eV. That puts (+1/0) 0.55 eV below HSE06's conduction-band bottom. That study's energy at a charge of 0 isn't plain r²SCAN's, whose self-interaction tends to spread a carrier. The trapped electron's energy is taken from its orbital, as calculated in the same structure without that carrier. Not all of that study's levels are settled.", "At a charge of +1, it has 4 S at 2.49 Å, where Cd had 4 S at 2.55 Å. At a charge of −1, it has 4 S at 2.47 to 2.75 Å, where Cd had 4 S at 2.55 Å (of which 1 S is now 3.95 Å away), and lies 1.7 Å off the site.", "With self-interaction taken out, the study in r²SCAN traps an electron 0.55 eV from the conduction-band bottom, at a charge of 0. Methods can differ by half an eV or more on such a carrier, even on one structure.", "These further numbers aren't settled. A state at a charge of 0 isn't counted, since a carrier is bound less than in r²SCAN with its self-interaction taken out. If it is counted, then by DD-RSH-CAM's own states, at +1, 0 and −1, the metastable (+1/0) lies 0.26 eV below the conduction-band bottom.", "No starting structure put a second electron into the first one's distortion, so a state with two may lie lower than any here, which would deepen its level or add one."]}, "run_times": {"this_property": ["Our DFT code, r²SCAN DFPT permittivity and Born charges with their ground state (16 atoms, 48 k-points, further k-points of its own for the field's response): 51 s on 16 vCPUs (AMD EPYC).", "Our DFT code, RPA@r²SCAN dielectric matrix at one q-point with its ground state (16 atoms, 2 k-points, 1,524 empty bands, 150 eV screening cutoff): 48 s on 16 vCPUs (Intel Xeon).", "Our DFT code, DD-RSH-CAM single point (16 atoms, 36 k-points): 97 s on 16 vCPUs (AMD EPYC).", "Our DFT code, r²SCAN single point (16 atoms, 36 k-points): 12 s on 4 vCPUs (Intel Xeon 6975P-C).", "Our DFT code, HSE06 single point (16 atoms, 36 k-points): 82 s on 16 vCPUs (AMD EPYC).", "Our DFT code, r²SCAN single point with band energies (16 atoms, 54 k-points, bands at 4 k-points): 20 s on 4 vCPUs (AMD EPYC).", "Our DFT code, r²SCAN DFPT Γ-point phonons, permittivity and Born charges with their ground state (16 atoms, 48 k-points, further k-points of its own for the field's response): 93 s on 16 vCPUs (Intel Xeon).", "pydefect, finite-size charge corrections, 20 runs: 2 to 3 s each on 4 vCPUs, summing to 47 s.", "Its runs, timed or not, include those on the perfect crystal, and the semilocal search for the defect's structures."]}}